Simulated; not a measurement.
{"formula": "C15H11AsOS2", "space_group": "Cc", "property": "spin–orbit splittings at the band edges", "method": {"name": "r²SCAN with spin–orbit coupling", "program": "dft", "known_error": "In our tests on 11 semiconductors with no atom heavier than tellurium, r²SCAN's split-off energies were typically 5% under the measured ones (in Carrier and Wei, arXiv:cond-mat/0403409), while its gaps are usually too narrow, and its spin splittings have had only one test against measurement (Sakano et al., arXiv:1205.3005)."}, "notes": ["The bands, and so the gap, were made self-consistent with spin–orbit coupling, with no atom moved.", "Coordinates of k are in the reciprocal axes of the conventional cell.", "The remaining notes are on the crystal's structure and ground state.", "In a crystal of molecules, the gap in r²SCAN+rVV10 was typically 35 to 45% narrower than by G₀W₀ in our tests."], "values": {"r²SCAN_gap_without_the_coupling_eV": 2.65, "r²SCAN_gap_with_the_coupling_eV": 2.65, "valence_top_at": "near k = (0.17, 1, −0.5)", "conduction_bottom_at": "Γ", "valence_spin_splitting_meV": 0, "conduction_spin_splitting_meV": 0, "conduction_spin_splitting_coefficient_α_eV_Å": "under 0.05"}, "structure": {"cell": {"a": 10.6, "b": 16.283, "c": 8.111, "beta": 100.49}, "sites": [["C", "4a", 0, 0.0217, 0], ["C", "4a", 0.0094, 0.1917, 0.9621], ["C", "4a", 0.05, 0.3405, 0.3659], ["C", "4a", 0.0873, 0.3752, 0.6487], ["C", "4a", 0.0941, 0.0572, 0.9225], ["C", "4a", 0.0984, 0.1424, 0.9036], ["C", "4a", 0.1325, 0.3332, 0.5226], ["C", "4a", 0.1662, 0.3707, 0.8117], ["C", "4a", 0.1924, 0.0721, 0.397], ["C", "4a", 0.2755, 0.3224, 0.8259], ["C", "4a", 0.2883, 0.3652, 0.1002], ["C", "4a", 0.3445, 0.3188, 0.9921], ["C", "4a", 0.4119, 0.4281, 0.5588], ["C", "4a", 0.4153, 0.3431, 0.5404], ["C", "4a", 0.4445, 0.1118, 0.8747], ["H", "4a", 0.0135, 0.2578, 0.9453], ["H", "4a", 0.0664, 0.3123, 0.251], ["H", "4a", 0.1074, 0.104, 0.3299], ["H", "4a", 0.1727, 0.1691, 0.8449], ["H", "4a", 0.2026, 0.0834, 0.5316], ["H", "4a", 0.2771, 0.094, 0.3523], ["H", "4a", 0.3207, 0.375, 0.2329], ["H", "4a", 0.3394, 0.4561, 0.6192], ["H", "4a", 0.3666, 0.0949, 0.7757], ["H", "4a", 0.4318, 0.2839, 0.0322], ["H", "4a", 0.4944, 0.4559, 0.0158], ["As", "4a", 0.2875, 0.2713, 0.6114], ["O", "4a", 0.1854, 0.0139, 0.863], ["S", "4a", 0.1507, 0.4132, 0.0003], ["S", "4a", 0.4433, 0.0775, 0.075]], "relaxed_in": "r²SCAN+rVV10", "starting_structure": "a measured one from the Crystallography Open Database"}, "ground_state": {"method": "r²SCAN+rVV10", "program": "dft", "energy_above_hull_meV_per_atom": 260, "magnetic_order": "none"}, "notes_on_the_results": {"notes": ["Without the coupling, neither edge is a threefold level that lies clear of the other bands, so no split-off energy is given.", "Spins at the valence edge: the band's two branches lie within 1 meV of each other. The edge lies 0.100 Å⁻¹ from the zone-boundary point k = (0, 1, 0.5), where time reversal makes them meet, and 2.7 meV higher than the band there. That is more than the splitting, so the edge has been moved by something else, and no linear coefficient describes it.", "Spins at the conduction edge: the band's two branches lie within 1 meV of each other. Near Γ they have no splitting that is linear in k, or one with a coefficient under 0.05 eV Å."]}, "run_times": {"this_property": ["r²SCAN single point, 2 runs (60 atoms): 19 s (75 k-points) and 33 s (16 k-points) on 16 vCPUs.", "r²SCAN single point with band energies, 2 runs (60 atoms, 16 k-points): 13 s (bands at 20 k-points) and 19 s (bands at 45 k-points) on 16 vCPUs (AMD EPYC).", "r²SCAN+SOC single point with band energies (60 atoms, 16 k-points, with a search for the band edges over many further k-points): 5.3 min on 16 vCPUs (Intel Xeon).", "Together these used 1.8 vCPU-hours."]}}